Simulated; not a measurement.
{"formula": "Mg7Au2Sn", "space_group": "I4/mmm", "property": "Mössbauer parameters", "of": {"nucleus": "119Sn"}, "method": {"name": "r²SCAN", "program": "dft", "known_error": "In our tests its isomer shifts missed 27 measured ones by 0.12 mm/s on average, and its splittings were typically a quarter off, and too large for tin(II)."}, "notes": ["The parameters are for atoms at rest. Velocities are for the γ ray of 23.87 keV. The splitting has the sign of eQVzz, for the excited level's tabulated quadrupole moment Q of −132 mb (Stone, IAEA, INDC(NDS)-0833, 2021).", "The isomer shift is against CaSnO₃ or SnO₂, from the density at the nucleus by a straight line that is fitted to the measured shifts of 27 sites. How well it ranks similar crystals hasn't been tested.", "Spin–orbit coupling is left out, which can move the gradients at and beside Au and Sn. In our tests it moved some heavy elements' by next to nothing, and Bi's in Bi₂Se₃ by over half."], "values": {"sites": {"Sn": {"isomer_shift_mm_per_s": 1.96, "quadrupole_splitting_mm_per_s": 0.19, "Vzz_1e21_V_per_m2": -2.23, "asymmetry": 0, "Vzz_axis": "along c"}}}, "structure": {"cell": {"a": 4.562, "c": 20.881}, "sites": [["Mg", "2a", 0, 0, 0], ["Mg", "4d", 0, 0.5, 0.25], ["Mg", "8g", 0, 0.5, 0.1022], ["Au", "4e", 0, 0, 0.1709], ["Sn", "2b", 0, 0, 0.5]], "relaxed_in": "r²SCAN", "starting_structure": "a calculated one from the Alexandria database"}, "ground_state": {"method": "r²SCAN", "program": "dft", "energy_above_hull_meV_per_atom": 40, "magnetic_order": "none"}, "notes_on_the_results": {"notes": ["By Löwdin's projections, Sn's valence shell holds 1.81 s and 4.37 p electrons, of which the p orbital along the axis of Vzz holds 1.46 electrons, and the two across it 1.45 each on average. These counts move charge from anions to cations, so they compare only between sites with like neighbours, and to about 0.03 electron. In our tests an imbalance of under 0.2 electron followed the gradient poorly. In a few test crystals an s electron was worth about +3.6 mm/s of shift, and a p electron −0.4."]}, "run_times": {"this_property": ["r²SCAN single point with electric field gradients, 2 runs (10 atoms): 9 s (1,125 k-points) and 14 s (1,944 k-points) on 16 vCPUs (AMD EPYC).", "r²SCAN single point (10 atoms, 512 k-points): 28 s on 4 vCPUs (AMD EPYC).", "Together these used 8.0 vCPU-minutes."]}}